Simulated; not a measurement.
{"subject": "A step of wet etching: the Zr–O bond of Zr(OSiH₃)₂(OH)–OSiH₃, attacked in water by H₂O₂, keeping its O–O bond, with 3 further water molecules", "context": "The cluster is a free molecule that stands for one site of a silicate of Zr, with no lattice to hold it. A metal starts with at most four neighbours here, fewer than it has in many solids, and so may react far more easily than its film. Its levels include its uptake of water, which is taken to be fast, so they aren't like for like with a nonmetal's. It can take up only the case's own few waters, which it shares with any second metal, so it may still have too few. The etchant is met in peroxide baths. Clusters and etchants are crossed systematically, so this needn't be a workable etch, and one step's rate isn't a film's etch rate.", "cluster_smiles": "[OH][Zr:1]([O][SiH3])([O][SiH3])[O:2][SiH3]", "etchant_smiles": "[OH:3]O", "numbered_atoms": "1 is the centre, 2 leaves it, and 3 or an atom like it attacks. Protons on N, O, S and halogens are free to move, so the names are of the starting forms.", "total_charge": 0, "method": {"search": "A learned potential (OrbMol-v2), with a correction for the solvent that we fitted to DFT, searched at random for the complexes, intermediates and saddles, with protons passing directly or by way of the other molecules. It kept only paths on which the named etchant breaks the named bond, though a water may bind the centre too, and which leave the cluster's other bonds whole. So an attack by another of the molecules, on another bond or on a capping group may be faster. It also left out structures with a further bridge to a metal, which can be much lower. Most of that search ran on a quicker network that we taught to copy the potential, which then refined the lowest. A second search tried more of the waters on each metal, and other ways of sharing them and their protons, at the minima and saddles of the likelier paths, and a third did so again at those that then seemed to decide the barrier. DFT converged those that seemed clearly lower, and ωB97M-V chose among them. B3LYP-D4 binds each of a metal's ligands about 10 kJ/mol more weakly than ωB97M-V. That, and its liking for H₃O⁺, were then allowed for in choosing those forms, the paths and the side wells. All structures are closed shells, so no path by way of radicals, or of the solid's own electrons and holes, was searched.", "structures_and_vibrations": "B3LYP-D4 in PySCF, in a C-PCM continuum of water with SMD's radii (but at least 2 Å for metals), then converged the lowest candidates, followed each saddle downhill to both its ends by relaxations in short steps, and gave the vibrations, by differences of its forces. Its basis is def2-SVP on H to F, and def2-TZVP on heavier atoms without the main groups' f functions, with diffuse functions on N, chalcogens and halogens. Every structure, vibration and energy here is from DFT or beyond. ", "energies": "Final energies are single points by PySCF, in the def2-TZVPD basis with density fitting, in SMD's continuum of water at 25 °C, with SMD18's radii for Br and I and at least 2 Å for each metal. Elements past Kr have def2's scalar-relativistic core potentials, and there is no other relativity, no spin–orbit coupling and no counterpoise correction. The second continuum is C-PCM, with 1.2 times the van der Waals radii (1.32 Å for H, and at least 2.4 Å for metals) and no surface tensions. The values in a vacuum are on the same structures. There most ions with two or more negative charges don't bind their last electrons, which only the basis holds in. CCSD(T) is a composite estimate of its basis limit in a vacuum, with ωB97M-V's solvation energy added: Hartree–Fock in quadruple zeta, MP2's correlation extrapolated from triple and quadruple zeta (both by PySCF), and Psi4's DLPNO-CCSD(T) less its local MP2 in triple zeta, with its normal cut-offs, but for a tight one on pairs and looser ones on triples. The bases are jun-cc-pV(n+d)Z for H, B to F and Al to Cl, cc-pwCVnZ for the d block, and aug-cc-pwCVnZ less its highest diffuse shell for the heavier p block, with core potentials from Cu on. The d block's outer cores and the heavier p block's d shells are correlated, and other cores are frozen. On 14 small reactions of ours, the local approximation was 0.014 eV (0.6% of their mean size) from canonical CCSD(T) on average, and at most 0.04 eV (3%), and bound every complex a little too weakly.", "charges_and_bond_orders": "Charges, Wiberg's bond orders (both in intrinsic atomic orbitals) and frontier levels are ωB97M-V's in SMD. Atoms are numbered by their lines in that point's own structure, and angles are in degrees.", "free_energies": "A free energy adds to each method's energy the zero-point and thermal terms of a rigid rotor and harmonic oscillator, with Grimme's free-rotor entropy for soft modes, at 1 mol/L. Each state is the lowest arrangement that was found for it, with no symmetry number or entropy of conformers, so values are for one bond. Changes of conformer and of hydrogen bonds, the moves of protons away from an intermediate's centre or within the reactants' and products' complexes, and a metal's uptake of water are all taken to be fast.", "barriers_and_rates": "The barrier is the largest rise in free energy along the path, from the separate reactants, their complex, or any intermediate that is reached before that rise's top. B3LYP-D4, with estimated thermal terms, judges which minima off the path are so reached. But where such a minimum seemed deep enough to raise the barrier, and its way in lay within about 30 kJ/mol of that top, ωB97M-V at 25 °C settles it for all methods. Every method's barrier is along the path that is lowest by ωB97M-V, which needn't be its own lowest. Rates are Eyring's, with no tunnelling or recrossing. The continuum is that of pure water at 25 °C at every temperature, which is a rough stand-in for a hot or concentrated bath, and its own entropy is counted in the energy. Bringing molecules together costs a gas's entropy here, so a barrier from the separate reactants probably grows too fast with temperature, by roughly 15 kJ/mol in 100 K, and these rates give no reliable activation energy."}, "known_errors": "These calculations missed their check against measurements, in every method. On 31 measured rates of molecules in water, ωB97M-V's barriers are 13 kJ/mol (17%) off on average, which is over a hundredfold in rate. It orders 49 of 53 clearly different pairs of molecules' rates rightly, but its differences are about as far off as the measured ones are large. Against 19 etch rates of Si, Ge and their compounds, each taken as one site's barrier, it's 27 kJ/mol (30%) off, and orders only 16 of 21 clear pairs rightly, so it doesn't predict selectivities. Its 22 activation energies are 30 kJ/mol (51%) too low on average. No molecule tested an oxidation, fluoride's attack on Si, or any bond of Si or Ge but Si–O, and nothing tested HfO₂, ZrO₂, a low-k film or any III–V compound but AlN. For metals, ωB97M-V's barriers are 15 kJ/mol (29%) too low on average for eight exchanges on dissolved Al and Ga. Against nine etch rates of metals' oxides they are 44 (54%) too low, and order only 8 of 14 clear pairs rightly. In our own tests, three new searches in place of the one, with an earlier and less thorough way of following them up, moved 102 barriers by 4 kJ/mol (6%) on average, 13 of them by over 10, and by at most 26. Converging and vibrating the structures again in a triple-zeta basis on every atom moved 21 smaller cases' barriers by 1.2 kJ/mol (1.4%) on average, and by at most 4. The forces leave out the grid's response. Adding it, on a finer grid, moved 34 structures' free energies by 0.3 kJ/mol on average (0.4% of a typical barrier), and by at most 3.", "separate_reactants": {"about": "The zero of every level is the cluster alone at 1 mol/L, and the etchant together with its waters at 1 mol/L, each in the continuum. Its metal has taken up no more water there, so the other levels include any that it then binds.", "cluster": {"centre": "Zr2", "centre's_charge": 1.85, "centre's_neighbours": [{"atoms": "Zr2–O7", "group": "O(Si), which leaves", "length_ang": 1.971, "bond_order": 0.85, "charge": -0.94, "hydrogen_bonds_accepted": 0}, {"atoms": "Zr2–O1", "group": "OH", "length_ang": 1.984, "bond_order": 0.89, "charge": -0.85, "hydrogen_bonds_accepted": 0, "angle_from_the_leaving_atom": 111}, {"atoms": "Zr2–O3", "group": "O(Si)", "length_ang": 1.972, "bond_order": 0.85, "charge": -0.94, "hydrogen_bonds_accepted": 0, "angle_from_the_leaving_atom": 108}, {"atoms": "Zr2–O5", "group": "O(Si)", "length_ang": 1.974, "bond_order": 0.86, "charge": -0.93, "hydrogen_bonds_accepted": 0, "angle_from_the_leaving_atom": 110}], "highest_filled_eV": -10.666, "lowest_empty_eV": 0.577, "imaginary_modes_counted_as_real_per_cm": ["10i"]}, "etchant_with_its_waters": {"molecules": "H₂O₂ + 3 H₂O", "highest_filled_eV": -10.452}}, "mechanism": "binding first: the metal takes a new group, beside its waters or in place of one, and the bond breaks afterwards", "lowest_path_found": [{"point": "the reactants' complex", "molecules": "Si₃ZrH₁₄O₆ + H₂O₂ + H₂O", "free_energy_at_25_C_kJ_per_mol": {"ωB97M-V": -26.1, "PBE0-D3(BJ)": -14.5, "r²SCAN-D4": -29.3, "LC-ωPBE-D3(BJ)": -23.0, "ωB97M-V in C-PCM": -43.1}, "energy_without_thermal_terms_by_ωB97M-V_kJ_per_mol": -103.3, "centre": "Zr2", "centre's_charge": 1.73, "centre's_neighbours": [{"atoms": "Zr2–O7", "group": "O(Si), which leaves", "length_ang": 1.998, "bond_order": 0.81, "charge": -0.93, "hydrogen_bonds_accepted": 0}, {"atoms": "Zr2–O1", "group": "OH", "length_ang": 2.028, "bond_order": 0.78, "charge": -0.81, "hydrogen_bonds_accepted": 1, "angle_from_the_leaving_atom": 101}, {"atoms": "Zr2–O3", "group": "O(Si)", "length_ang": 2.022, "bond_order": 0.76, "charge": -0.95, "hydrogen_bonds_accepted": 0, "angle_from_the_leaving_atom": 97}, {"atoms": "Zr2–O5", "group": "O(Si)", "length_ang": 2.076, "bond_order": 0.63, "charge": -0.96, "hydrogen_bonds_accepted": 1, "angle_from_the_leaving_atom": 97}, {"atoms": "Zr2–O11", "group": "OH₂", "length_ang": 2.38, "bond_order": 0.25, "charge": -0.7, "hydrogen_bonds_accepted": 0, "angle_from_the_leaving_atom": 85}, {"atoms": "Zr2–O12", "group": "OH₂", "length_ang": 2.29, "bond_order": 0.32, "charge": -0.72, "hydrogen_bonds_accepted": 0, "angle_from_the_leaving_atom": 164}], "imaginary_modes_counted_as_real_per_cm": ["18i"]}, {"point": "saddle 1", "what": "Between the two ends of its descents, Zr2–O10 forms.", "unstable_mode_per_cm": "98i", "that_mode_mostly_changes": ["Zr2–O10"], "free_energy_at_25_C_kJ_per_mol": {"ωB97M-V": 4.1, "PBE0-D3(BJ)": 9.0, "r²SCAN-D4": -1.5, "LC-ωPBE-D3(BJ)": 5.5, "ωB97M-V in C-PCM": -2.1}, "energy_without_thermal_terms_by_ωB97M-V_kJ_per_mol": -77.3, "centre": "Zr2", "centre's_charge": 1.77, "centre's_neighbours": [{"atoms": "Zr2–O7", "group": "O(Si), which leaves", "length_ang": 1.965, "bond_order": 0.9, "charge": -0.9, "hydrogen_bonds_accepted": 0}, {"atoms": "Zr2–O1", "group": "OH₂", "length_ang": 2.309, "bond_order": 0.31, "charge": -0.72, "hydrogen_bonds_accepted": 0, "angle_from_the_leaving_atom": 88}, {"atoms": "Zr2–O3", "group": "O(Si)", "length_ang": 2.034, "bond_order": 0.72, "charge": -0.94, "hydrogen_bonds_accepted": 1, "angle_from_the_leaving_atom": 97}, {"atoms": "Zr2–O5", "group": "O(Si)", "length_ang": 1.997, "bond_order": 0.79, "charge": -0.94, "hydrogen_bonds_accepted": 0, "angle_from_the_leaving_atom": 110}, {"atoms": "Zr2–O10", "group": "OH(O)", "length_ang": 3.099, "bond_order": 0.07, "charge": -0.42, "hydrogen_bonds_accepted": 1, "angle_from_the_leaving_atom": 174}, {"atoms": "Zr2–O13", "group": "OH", "length_ang": 2.053, "bond_order": 0.7, "charge": -0.85, "hydrogen_bonds_accepted": 1, "angle_from_the_leaving_atom": 112}]}, {"point": "intermediate 1", "what": "an intermediate with the bond whole, and a new group other than water on the metal", "molecules": "Si₃ZrH₁₄O₇ + 2 H₂O", "free_energy_at_25_C_kJ_per_mol": {"ωB97M-V": -18.7, "PBE0-D3(BJ)": -9.5, "r²SCAN-D4": -23.3, "LC-ωPBE-D3(BJ)": -13.9, "ωB97M-V in C-PCM": -33.0}, "energy_without_thermal_terms_by_ωB97M-V_kJ_per_mol": -102.9, "centre": "Zr2", "centre's_charge": 1.72, "centre's_neighbours": [{"atoms": "Zr2–O7", "group": "O(Si), which leaves", "length_ang": 1.999, "bond_order": 0.82, "charge": -0.93, "hydrogen_bonds_accepted": 0}, {"atoms": "Zr2–O1", "group": "OH", "length_ang": 2.125, "bond_order": 0.55, "charge": -0.85, "hydrogen_bonds_accepted": 2, "angle_from_the_leaving_atom": 93}, {"atoms": "Zr2–O3", "group": "O(Si)", "length_ang": 1.985, "bond_order": 0.85, "charge": -0.92, "hydrogen_bonds_accepted": 0, "angle_from_the_leaving_atom": 102}, {"atoms": "Zr2–O5", "group": "O(Si)", "length_ang": 2.015, "bond_order": 0.77, "charge": -0.94, "hydrogen_bonds_accepted": 0, "angle_from_the_leaving_atom": 97}, {"atoms": "Zr2–O9", "group": "OH(O)", "length_ang": 2.435, "bond_order": 0.23, "charge": -0.38, "hydrogen_bonds_accepted": 0, "angle_from_the_leaving_atom": 86}, {"atoms": "Zr2–O13", "group": "OH₂", "length_ang": 2.298, "bond_order": 0.33, "charge": -0.73, "hydrogen_bonds_accepted": 0, "angle_from_the_leaving_atom": 167}]}, {"point": "saddle 2", "what": "Between the two ends of its descents, H29 moves from O9 to O12 and H31 moves from O12 to O13.", "unstable_mode_per_cm": "487i", "that_mode_mostly_changes": ["O12–H31", "O13–H31"], "free_energy_at_25_C_kJ_per_mol": {"ωB97M-V": 6.2, "PBE0-D3(BJ)": 7.6, "r²SCAN-D4": -10.8, "LC-ωPBE-D3(BJ)": 4.9, "ωB97M-V in C-PCM": -11.4}, "energy_without_thermal_terms_by_ωB97M-V_kJ_per_mol": -63.5, "centre": "Zr2", "centre's_charge": 1.74, "centre's_neighbours": [{"atoms": "Zr2–O7", "group": "O(Si), which leaves", "length_ang": 2.028, "bond_order": 0.73, "charge": -0.94, "hydrogen_bonds_accepted": 1}, {"atoms": "Zr2–O1", "group": "OH₂", "length_ang": 2.251, "bond_order": 0.38, "charge": -0.71, "hydrogen_bonds_accepted": 0, "angle_from_the_leaving_atom": 159}, {"atoms": "Zr2–O3", "group": "O(Si)", "length_ang": 1.973, "bond_order": 0.88, "charge": -0.9, "hydrogen_bonds_accepted": 0, "angle_from_the_leaving_atom": 99}, {"atoms": "Zr2–O5", "group": "O(Si)", "length_ang": 1.995, "bond_order": 0.82, "charge": -0.93, "hydrogen_bonds_accepted": 0, "angle_from_the_leaving_atom": 99}, {"atoms": "Zr2–O9", "group": "OH(O)", "length_ang": 2.372, "bond_order": 0.28, "charge": -0.42, "hydrogen_bonds_accepted": 0, "angle_from_the_leaving_atom": 79}, {"atoms": "Zr2–O13", "group": "OH₂", "length_ang": 2.209, "bond_order": 0.42, "charge": -0.77, "hydrogen_bonds_accepted": 0, "angle_from_the_leaving_atom": 91}], "other_changing_bonds": [{"atoms": "O9–H29", "length_ang": 1.08, "bond_order": 0.56}, {"atoms": "O12–H29", "length_ang": 1.399, "bond_order": 0.28}, {"atoms": "O12–H31", "length_ang": 1.313, "bond_order": 0.34}, {"atoms": "O13–H31", "length_ang": 1.127, "bond_order": 0.5}], "other_imaginary_modes_counted_as_real_per_cm": ["1i"]}, {"point": "intermediate 2", "what": "an intermediate with the bond whole, and a new group other than water on the metal", "molecules": "Si₃ZrH₁₄O₇ + 2 H₂O", "free_energy_at_25_C_kJ_per_mol": {"ωB97M-V": -18.2, "PBE0-D3(BJ)": -8.5, "r²SCAN-D4": -25.0, "LC-ωPBE-D3(BJ)": -14.1, "ωB97M-V in C-PCM": -35.2}, "energy_without_thermal_terms_by_ωB97M-V_kJ_per_mol": -97.5, "centre": "Zr2", "centre's_charge": 1.72, "centre's_neighbours": [{"atoms": "Zr2–O7", "group": "O(Si), which leaves", "length_ang": 2.034, "bond_order": 0.72, "charge": -0.94, "hydrogen_bonds_accepted": 1}, {"atoms": "Zr2–O1", "group": "OH₂", "length_ang": 2.254, "bond_order": 0.37, "charge": -0.71, "hydrogen_bonds_accepted": 0, "angle_from_the_leaving_atom": 165}, {"atoms": "Zr2–O3", "group": "O(Si)", "length_ang": 2.012, "bond_order": 0.78, "charge": -0.94, "hydrogen_bonds_accepted": 0, "angle_from_the_leaving_atom": 94}, {"atoms": "Zr2–O5", "group": "O(Si)", "length_ang": 1.988, "bond_order": 0.84, "charge": -0.92, "hydrogen_bonds_accepted": 0, "angle_from_the_leaving_atom": 100}, {"atoms": "Zr2–O9", "group": "O(O)", "length_ang": 2.162, "bond_order": 0.52, "charge": -0.53, "hydrogen_bonds_accepted": 1, "angle_from_the_leaving_atom": 82}, {"atoms": "Zr2–O13", "group": "OH₂", "length_ang": 2.302, "bond_order": 0.32, "charge": -0.71, "hydrogen_bonds_accepted": 0, "angle_from_the_leaving_atom": 92}]}, {"point": "saddle 3", "what": "Between the two ends of its descents, Zr2–O9 goes from 2.28 to 2.08 Å, H28 moves from O13 to O7 and H31 moves from O9 to O13.", "unstable_mode_per_cm": "639i", "that_mode_mostly_changes": ["O7–H28", "O13–H28"], "free_energy_at_25_C_kJ_per_mol": {"ωB97M-V": -10.0, "PBE0-D3(BJ)": -2.1, "r²SCAN-D4": -28.6, "LC-ωPBE-D3(BJ)": -7.6, "ωB97M-V in C-PCM": -21.8}, "energy_without_thermal_terms_by_ωB97M-V_kJ_per_mol": -83.3, "centre": "Zr2", "centre's_charge": 1.65, "centre's_neighbours": [{"atoms": "Zr2–O7", "group": "O(Si), which leaves", "length_ang": 2.211, "bond_order": 0.41, "charge": -0.94, "hydrogen_bonds_accepted": 1}, {"atoms": "Zr2–O1", "group": "OH₂", "length_ang": 2.335, "bond_order": 0.3, "charge": -0.71, "hydrogen_bonds_accepted": 0, "angle_from_the_leaving_atom": 82}, {"atoms": "Zr2–O3", "group": "O(Si)", "length_ang": 2.052, "bond_order": 0.68, "charge": -0.97, "hydrogen_bonds_accepted": 0, "angle_from_the_leaving_atom": 89}, {"atoms": "Zr2–O5", "group": "O(Si)", "length_ang": 2.023, "bond_order": 0.76, "charge": -0.95, "hydrogen_bonds_accepted": 0, "angle_from_the_leaving_atom": 164}, {"atoms": "Zr2–O9", "group": "O(O)", "length_ang": 2.124, "bond_order": 0.53, "charge": -0.52, "hydrogen_bonds_accepted": 1, "angle_from_the_leaving_atom": 87}, {"atoms": "Zr2–O10", "group": "O(O)", "length_ang": 2.051, "bond_order": 0.69, "charge": -0.53, "hydrogen_bonds_accepted": 0, "angle_from_the_leaving_atom": 94}, {"atoms": "Zr2–O11", "group": "OH₂", "length_ang": 2.328, "bond_order": 0.29, "charge": -0.7, "hydrogen_bonds_accepted": 0, "angle_from_the_leaving_atom": 82}], "other_changing_bonds": [{"atoms": "O7–H28", "length_ang": 1.278, "bond_order": 0.35}, {"atoms": "O9–H31", "length_ang": 1.456, "bond_order": 0.23}, {"atoms": "O13–H28", "length_ang": 1.153, "bond_order": 0.48}, {"atoms": "O13–H31", "length_ang": 1.06, "bond_order": 0.6}], "other_imaginary_modes_counted_as_real_per_cm": ["22i"]}, {"point": "intermediate 3", "what": "an intermediate with the bond whole, and a new group other than water on the metal", "molecules": "Si₃ZrH₁₄O₇ + 2 H₂O", "free_energy_at_25_C_kJ_per_mol": {"ωB97M-V": -18.8, "PBE0-D3(BJ)": -5.4, "r²SCAN-D4": -27.5, "LC-ωPBE-D3(BJ)": -13.3, "ωB97M-V in C-PCM": -28.5}, "energy_without_thermal_terms_by_ωB97M-V_kJ_per_mol": -101.8, "centre": "Zr2", "centre's_charge": 1.65, "centre's_neighbours": [{"atoms": "Zr2–O7", "group": "OH(Si), which leaves", "length_ang": 2.338, "bond_order": 0.28, "charge": -0.85, "hydrogen_bonds_accepted": 0}, {"atoms": "Zr2–O1", "group": "OH₂", "length_ang": 2.251, "bond_order": 0.37, "charge": -0.7, "hydrogen_bonds_accepted": 0, "angle_from_the_leaving_atom": 80}, {"atoms": "Zr2–O3", "group": "O(Si)", "length_ang": 2.042, "bond_order": 0.69, "charge": -0.96, "hydrogen_bonds_accepted": 0, "angle_from_the_leaving_atom": 78}, {"atoms": "Zr2–O5", "group": "O(Si)", "length_ang": 2.105, "bond_order": 0.57, "charge": -0.98, "hydrogen_bonds_accepted": 1, "angle_from_the_leaving_atom": 84}, {"atoms": "Zr2–O9", "group": "O(O)", "length_ang": 2.036, "bond_order": 0.72, "charge": -0.54, "hydrogen_bonds_accepted": 0, "angle_from_the_leaving_atom": 160}, {"atoms": "Zr2–O10", "group": "O(O)", "length_ang": 2.032, "bond_order": 0.73, "charge": -0.53, "hydrogen_bonds_accepted": 0, "angle_from_the_leaving_atom": 157}, {"atoms": "Zr2–O13", "group": "OH₂", "length_ang": 2.306, "bond_order": 0.31, "charge": -0.69, "hydrogen_bonds_accepted": 0, "angle_from_the_leaving_atom": 79}], "imaginary_modes_counted_as_real_per_cm": ["9i"]}, {"point": "saddle 4", "what": "Between the two ends of its descents, Zr2–O7 breaks.", "unstable_mode_per_cm": "77i", "that_mode_mostly_changes": ["Zr2–O7"], "free_energy_at_25_C_kJ_per_mol": {"ωB97M-V": 10.6, "PBE0-D3(BJ)": 14.6, "r²SCAN-D4": -3.3, "LC-ωPBE-D3(BJ)": 13.3, "ωB97M-V in C-PCM": 11.4}, "energy_without_thermal_terms_by_ωB97M-V_kJ_per_mol": -75.4, "centre": "Zr2", "centre's_charge": 1.71, "centre's_neighbours": [{"atoms": "Zr2–O7", "group": "OH(Si), which leaves", "length_ang": 3.276, "bond_order": 0.04, "charge": -0.88, "hydrogen_bonds_accepted": 1}, {"atoms": "Zr2–O1", "group": "OH₂", "length_ang": 2.258, "bond_order": 0.35, "charge": -0.71, "hydrogen_bonds_accepted": 0, "angle_from_the_leaving_atom": 82}, {"atoms": "Zr2–O3", "group": "O(Si)", "length_ang": 2.016, "bond_order": 0.74, "charge": -0.95, "hydrogen_bonds_accepted": 0, "angle_from_the_leaving_atom": 70}, {"atoms": "Zr2–O5", "group": "O(Si)", "length_ang": 2.068, "bond_order": 0.64, "charge": -0.97, "hydrogen_bonds_accepted": 1, "angle_from_the_leaving_atom": 73}, {"atoms": "Zr2–O9", "group": "O(O)", "length_ang": 2.02, "bond_order": 0.75, "charge": -0.53, "hydrogen_bonds_accepted": 0, "angle_from_the_leaving_atom": 155}, {"atoms": "Zr2–O10", "group": "O(O)", "length_ang": 2.017, "bond_order": 0.76, "charge": -0.52, "hydrogen_bonds_accepted": 0, "angle_from_the_leaving_atom": 162}, {"atoms": "Zr2–O13", "group": "OH₂", "length_ang": 2.301, "bond_order": 0.32, "charge": -0.7, "hydrogen_bonds_accepted": 0, "angle_from_the_leaving_atom": 73}], "other_imaginary_modes_counted_as_real_per_cm": ["17i"]}, {"point": "the products' complex", "molecules": "Si₂ZrH₁₂O₇ + SiH₄O + H₂O", "free_energy_at_25_C_kJ_per_mol": {"ωB97M-V": -13.1, "PBE0-D3(BJ)": -1.5, "r²SCAN-D4": -22.7, "LC-ωPBE-D3(BJ)": -7.1, "ωB97M-V in C-PCM": -16.4}, "energy_without_thermal_terms_by_ωB97M-V_kJ_per_mol": -98.2, "centre": "Zr2", "centre's_charge": 1.66, "centre's_neighbours": [{"atoms": "Zr2–O7", "group": "OH(Si), which leaves", "length_ang": 3.693, "bond_order": 0, "charge": -0.9, "hydrogen_bonds_accepted": 1}, {"atoms": "Zr2–O1", "group": "OH₂", "length_ang": 2.262, "bond_order": 0.35, "charge": -0.69, "hydrogen_bonds_accepted": 0}, {"atoms": "Zr2–O3", "group": "O(Si)", "length_ang": 2.112, "bond_order": 0.55, "charge": -0.98, "hydrogen_bonds_accepted": 1}, {"atoms": "Zr2–O5", "group": "O(Si)", "length_ang": 2.031, "bond_order": 0.73, "charge": -0.96, "hydrogen_bonds_accepted": 0}, {"atoms": "Zr2–O9", "group": "O(O)", "length_ang": 2.032, "bond_order": 0.73, "charge": -0.53, "hydrogen_bonds_accepted": 0}, {"atoms": "Zr2–O10", "group": "O(O)", "length_ang": 2.035, "bond_order": 0.72, "charge": -0.54, "hydrogen_bonds_accepted": 0}, {"atoms": "Zr2–O12", "group": "OH₂", "length_ang": 2.298, "bond_order": 0.33, "charge": -0.7, "hydrogen_bonds_accepted": 0}, {"atoms": "Zr2–O13", "group": "OH₂", "length_ang": 2.393, "bond_order": 0.26, "charge": -0.72, "hydrogen_bonds_accepted": 0}]}], "barrier": {"at_25_C_kJ_per_mol": {"ωB97M-V": 36.7, "PBE0-D3(BJ)": 29.2, "r²SCAN-D4": 27.8, "LC-ωPBE-D3(BJ)": 36.3, "ωB97M-V in C-PCM": 54.5}, "range_over_the_methods_kJ_per_mol": 26.7, "that_range_as_percent_of_ωB97M-V's_barrier": 73, "by_ωB97M-V_it_runs": "from the reactants' complex to saddle 4", "its_parts_by_ωB97M-V_kJ_per_mol": {"energy_in_a_vacuum": 64.9, "the_continuum": -37.0, "zero_point_energy": 2.3, "thermal_enthalpy": -4.4, "minus_T_times_entropy": 10.9}, "the_same_rise_by_the_structures'_B3LYP-D4_kJ_per_mol": 41.7}, "rates": [{"celsius": 25, "barrier_by_ωB97M-V_kJ_per_mol": 36.7, "log10_of_the_rate_per_second_with_1_mol_per_L_of_etchant": {"ωB97M-V": 6.4, "PBE0-D3(BJ)": 7.7, "r²SCAN-D4": 7.9, "LC-ωPBE-D3(BJ)": 6.4, "ωB97M-V in C-PCM": 3.2}}, {"celsius": 80, "barrier_by_ωB97M-V_kJ_per_mol": 38.3, "log10_of_the_rate_per_second_with_1_mol_per_L_of_etchant": {"ωB97M-V": 7.2, "PBE0-D3(BJ)": 8.3, "r²SCAN-D4": 8.6, "LC-ωPBE-D3(BJ)": 7.3, "ωB97M-V in C-PCM": 4.6}}], "other_minima": [{"point": "intermediate 4", "what": "an intermediate with the bond whole, and a new group other than water on the metal", "molecules": "Si₃ZrH₁₄O₇ + 2 H₂O", "free_energy_at_25_C_kJ_per_mol": {"ωB97M-V": -8.7, "PBE0-D3(BJ)": 4.6, "r²SCAN-D4": -15.9, "LC-ωPBE-D3(BJ)": -4.0, "ωB97M-V in C-PCM": -28.4}, "energy_without_thermal_terms_by_ωB97M-V_kJ_per_mol": -91.5, "centre": "Zr2", "centre's_charge": 1.7, "centre's_neighbours": [{"atoms": "Zr2–O7", "group": "OH(Si), which leaves", "length_ang": 2.313, "bond_order": 0.3, "charge": -0.85, "hydrogen_bonds_accepted": 0}, {"atoms": "Zr2–O1", "group": "OH₂", "length_ang": 2.35, "bond_order": 0.29, "charge": -0.7, "hydrogen_bonds_accepted": 0, "angle_from_the_leaving_atom": 75}, {"atoms": "Zr2–O3", "group": "O(Si)", "length_ang": 2.031, "bond_order": 0.72, "charge": -0.95, "hydrogen_bonds_accepted": 0, "angle_from_the_leaving_atom": 79}, {"atoms": "Zr2–O5", "group": "O(Si)", "length_ang": 2.011, "bond_order": 0.78, "charge": -0.94, "hydrogen_bonds_accepted": 0, "angle_from_the_leaving_atom": 153}, {"atoms": "Zr2–O9", "group": "OH(O)", "length_ang": 2.273, "bond_order": 0.32, "charge": -0.4, "hydrogen_bonds_accepted": 0, "angle_from_the_leaving_atom": 81}, {"atoms": "Zr2–O10", "group": "O(O)", "length_ang": 2.081, "bond_order": 0.63, "charge": -0.51, "hydrogen_bonds_accepted": 0, "angle_from_the_leaving_atom": 120}, {"atoms": "Zr2–O11", "group": "OH", "length_ang": 2.118, "bond_order": 0.58, "charge": -0.85, "hydrogen_bonds_accepted": 2, "angle_from_the_leaving_atom": 82}]}], "ways_into_side_wells": [{"from": "intermediate 1", "to": "intermediate 4", "point": "saddle 5", "what": "Between the two ends of its descents, H25 moves from O10 to O13 and H31 moves from O13 to O7.", "unstable_mode_per_cm": "439i", "that_mode_mostly_changes": ["O7–H31", "O13–H31"], "free_energy_at_25_C_kJ_per_mol": {"ωB97M-V": 21.4, "PBE0-D3(BJ)": 25.8, "r²SCAN-D4": 6.0, "LC-ωPBE-D3(BJ)": 21.1, "ωB97M-V in C-PCM": 4.6}, "energy_without_thermal_terms_by_ωB97M-V_kJ_per_mol": -52.9, "centre": "Zr2", "centre's_charge": 1.71, "centre's_neighbours": [{"atoms": "Zr2–O7", "group": "O(Si), which leaves", "length_ang": 2.2, "bond_order": 0.43, "charge": -0.94, "hydrogen_bonds_accepted": 1}, {"atoms": "Zr2–O1", "group": "OH", "length_ang": 2.042, "bond_order": 0.76, "charge": -0.85, "hydrogen_bonds_accepted": 1, "angle_from_the_leaving_atom": 159}, {"atoms": "Zr2–O3", "group": "O(Si)", "length_ang": 1.999, "bond_order": 0.82, "charge": -0.93, "hydrogen_bonds_accepted": 0, "angle_from_the_leaving_atom": 92}, {"atoms": "Zr2–O5", "group": "O(Si)", "length_ang": 2.008, "bond_order": 0.79, "charge": -0.94, "hydrogen_bonds_accepted": 0, "angle_from_the_leaving_atom": 91}, {"atoms": "Zr2–O10", "group": "O(O)", "length_ang": 2.212, "bond_order": 0.46, "charge": -0.52, "hydrogen_bonds_accepted": 1, "angle_from_the_leaving_atom": 83}, {"atoms": "Zr2–O12", "group": "OH₂", "length_ang": 2.324, "bond_order": 0.3, "charge": -0.72, "hydrogen_bonds_accepted": 0, "angle_from_the_leaving_atom": 81}], "other_changing_bonds": [{"atoms": "O7–H31", "length_ang": 1.294, "bond_order": 0.34}, {"atoms": "O10–H25", "length_ang": 1.5, "bond_order": 0.2}, {"atoms": "O13–H25", "length_ang": 1.043, "bond_order": 0.62}, {"atoms": "O13–H31", "length_ang": 1.14, "bond_order": 0.49}], "other_imaginary_modes_counted_as_real_per_cm": ["11i"]}, {"from": "intermediate 2", "to": "intermediate 4", "point": "saddle 6", "what": "Between the two ends of its descents, H24 moves from O11 to O12 and H29 moves from O12 to O7.", "unstable_mode_per_cm": "1089i", "that_mode_mostly_changes": ["O12–H24", "O11–H24", "O12–H29", "O7–H29"], "free_energy_at_25_C_kJ_per_mol": {"ωB97M-V": 3.5, "PBE0-D3(BJ)": 8.9, "r²SCAN-D4": -14.6, "LC-ωPBE-D3(BJ)": 2.8, "ωB97M-V in C-PCM": -19.0}, "energy_without_thermal_terms_by_ωB97M-V_kJ_per_mol": -63.7, "centre": "Zr2", "centre's_charge": 1.71, "centre's_neighbours": [{"atoms": "Zr2–O7", "group": "OH(Si), which leaves", "length_ang": 2.259, "bond_order": 0.35, "charge": -0.9, "hydrogen_bonds_accepted": 0}, {"atoms": "Zr2–O1", "group": "OH₂", "length_ang": 2.294, "bond_order": 0.34, "charge": -0.71, "hydrogen_bonds_accepted": 0, "angle_from_the_leaving_atom": 76}, {"atoms": "Zr2–O3", "group": "O(Si)", "length_ang": 2.007, "bond_order": 0.78, "charge": -0.93, "hydrogen_bonds_accepted": 0, "angle_from_the_leaving_atom": 83}, {"atoms": "Zr2–O5", "group": "O(Si)", "length_ang": 2.015, "bond_order": 0.77, "charge": -0.94, "hydrogen_bonds_accepted": 0, "angle_from_the_leaving_atom": 155}, {"atoms": "Zr2–O9", "group": "OH(O)", "length_ang": 2.308, "bond_order": 0.28, "charge": -0.39, "hydrogen_bonds_accepted": 0, "angle_from_the_leaving_atom": 81}, {"atoms": "Zr2–O10", "group": "O(O)", "length_ang": 2.089, "bond_order": 0.61, "charge": -0.49, "hydrogen_bonds_accepted": 0, "angle_from_the_leaving_atom": 120}, {"atoms": "Zr2–O11", "group": "OH₂", "length_ang": 2.191, "bond_order": 0.45, "charge": -0.8, "hydrogen_bonds_accepted": 0, "angle_from_the_leaving_atom": 79}], "other_changing_bonds": [{"atoms": "O7–H29", "length_ang": 1.13, "bond_order": 0.49}, {"atoms": "O11–H24", "length_ang": 1.195, "bond_order": 0.43}, {"atoms": "O12–H24", "length_ang": 1.225, "bond_order": 0.41}, {"atoms": "O12–H29", "length_ang": 1.305, "bond_order": 0.34}]}], "net_reaction": {"about": "That bond's reaction with the neutral reagent, between separate molecules in the continuum with no explicit water, each at 1 mol/L but for water, which is pure. Against eight measured equilibria, ωB97M-V's net reactions are 28 kJ/mol (109%) too favourable for the four in which HF replaces a borate's OH, and 6 (47%) off on average for the rest.", "smiles": "OO + [OH][Zr]([O][SiH3])([O][SiH3])[O][SiH3] >> O[O][Zr]([OH])([O][SiH3])[O][SiH3] + O[SiH3]", "free_energy_at_25_C_kJ_per_mol": {"ωB97M-V": 13.3, "PBE0-D3(BJ)": 16.3, "r²SCAN-D4": 7.0, "LC-ωPBE-D3(BJ)": 18.9, "CCSD(T)": 10.7, "ωB97M-V in C-PCM": 12.7}, "energy_without_thermal_terms_by_ωB97M-V_kJ_per_mol": 10.5}, "other_saddles_or_held_points": {"about": "These are the structures' own B3LYP-D4 energies, with no thermal terms, above the reactants' complex. None is on the paths above.", "list": [{"between": ["the products' complex", "intermediate 4"], "is_a_saddle": true, "energy_kJ_per_mol": 55.6, "changing_bonds_ang": ["Zr–O 2.99"]}]}, "starts_in_the_search": 7091, "series": ["M(OSiH₃)₂(OH)–OSiH₃, in which what changes is the element M", "Zr(OSiH₃)₂(OH)–OSiH₃ with each etchant"], "structures_ang": {"the separate cluster": ["O -0.177 1.186 2.701", "Zr -0.096 0.355 0.902", "O -0.462 1.687 -0.505", "Si -0.640 2.580 -1.862", "O -1.450 -1.080 0.839", "Si -2.496 -2.246 0.376", "O 1.692 -0.404 0.566", "Si 3.131 -1.044 0.136", "H 0.309 1.961 3.020", "H -0.768 4.020 -1.515", "H 0.538 2.410 -2.753", "H -1.858 2.160 -2.602", "H -1.784 -3.538 0.197", "H -3.550 -2.425 1.408", "H -3.148 -1.882 -0.909", "H 2.962 -2.459 -0.288", "H 4.076 -1.004 1.283", "H 3.722 -0.279 -0.993"], "the reactants' complex": ["O -1.198 0.151 -1.985", "Zr -0.536 0.118 -0.069", "O -1.970 -1.088 0.691", "Si -2.655 -1.961 1.879", "O 1.372 0.832 -0.469", "Si 2.825 1.012 0.262", "O -1.278 1.833 0.637", "Si -2.055 2.888 1.602", "O 0.868 0.173 -3.592", "O 1.407 1.420 -3.103", "O 0.428 -0.098 2.096", "O 0.591 -1.864 -0.291", "O 2.295 -1.791 -2.305", "H -2.068 -0.151 -2.283", "H -1.755 -3.056 2.335", "H -3.926 -2.577 1.409", "H -2.967 -1.108 3.060", "H 3.302 -0.260 0.865", "H 2.771 2.043 1.333", "H 3.829 1.450 -0.745", "H -1.665 4.285 1.270", "H -1.724 2.641 3.032", "H -3.530 2.768 1.441", "H -0.012 0.117 -3.103", "H 1.453 1.259 -2.119", "H 0.777 -0.967 2.353", "H -0.068 0.227 2.865", "H 0.065 -2.678 -0.309", "H 1.254 -1.919 -1.043", "H 1.832 -1.113 -2.858", "H 2.337 -2.587 -2.855"], "saddle 1": ["O 1.841 1.663 -0.598", "Zr 0.269 -0.028 -0.606", "O -0.971 -1.636 -0.486", "Si -1.792 -2.730 -1.386", "O -0.839 1.184 0.531", "Si -1.247 2.280 1.663", "O -0.049 0.375 -2.503", "Si -0.732 0.710 -3.949", "O 1.961 -1.569 2.234", "O 1.031 -0.477 2.364", "O 2.577 1.788 1.945", "O -1.310 -1.719 2.276", "O 1.952 -1.174 -0.351", "H 1.527 2.522 -0.921", "H -0.925 -3.887 -1.734", "H -2.964 -3.234 -0.624", "H -2.274 -2.111 -2.650", "H -1.051 1.737 3.033", "H -0.422 3.511 1.532", "H -2.677 2.662 1.515", "H -0.496 -0.407 -4.900", "H -2.197 0.911 -3.803", "H -0.137 1.949 -4.514", "H 2.092 -1.564 1.237", "H 0.142 -0.936 2.435", "H 2.178 1.818 0.335", "H 2.269 2.571 2.426", "H -1.287 -1.793 1.293", "H -1.275 -2.632 2.601", "H 1.992 1.056 2.238", "H 2.815 -0.838 -0.635"], "intermediate 1": ["O -1.356 -0.780 -1.297", "Zr -0.123 -0.482 0.408", "O 0.631 -2.311 0.582", "Si 1.229 -3.751 0.106", "O 1.071 0.674 1.547", "Si 1.720 1.942 2.329", "O -1.679 -0.554 1.661", "Si -3.008 0.085 2.356", "O -0.912 1.744 -0.182", "O -1.952 1.734 -1.181", "O 1.216 2.751 -1.442", "O 0.345 -1.412 -3.271", "O 1.411 0.014 -1.229", "H -2.130 -1.346 -1.158", "H 2.643 -3.898 0.542", "H 1.181 -3.877 -1.376", "H 0.439 -4.862 0.698", "H 2.805 1.492 3.243", "H 2.304 2.921 1.371", "H 0.697 2.654 3.142", "H -2.776 1.500 2.751", "H -4.163 0.049 1.419", "H -3.373 -0.685 3.575", "H 1.111 3.214 -2.289", "H -1.906 0.761 -1.443", "H -0.407 -1.294 -2.629", "H 1.829 3.291 -0.918", "H 0.622 -2.335 -3.164", "H -0.170 2.235 -0.637", "H 1.489 0.976 -1.430", "H 1.212 -0.449 -2.084"], "saddle 2": ["O -0.566 -0.839 2.009", "Zr 0.383 -0.291 0.042", "O 2.249 -0.013 0.618", "Si 3.744 0.600 0.865", "O 0.377 -2.246 -0.358", "Si -0.273 -3.682 -0.778", "O 0.539 0.405 -1.856", "Si 1.503 1.176 -2.933", "O -1.898 -0.268 -0.605", "O -2.101 -0.113 -2.024", "O -2.628 0.480 2.934", "O -2.638 1.736 0.612", "O -0.222 1.710 0.756", "H -0.714 -1.779 2.196", "H 4.701 0.047 -0.128", "H 3.731 2.081 0.737", "H 4.219 0.247 2.228", "H 0.768 -4.743 -0.761", "H -1.352 -4.070 0.171", "H -0.854 -3.618 -2.146", "H 1.703 0.332 -4.139", "H 0.880 2.459 -3.354", "H 2.831 1.468 -2.331", "H -1.342 -0.329 2.413", "H -1.192 0.157 -2.307", "H -2.777 1.066 2.139", "H -2.408 1.080 3.663", "H -3.074 2.472 0.161", "H -2.355 0.607 -0.165", "H 0.102 1.998 1.623", "H -1.337 1.870 0.718"], "intermediate 2": ["O -0.825 -0.957 1.788", "Zr 0.112 -0.367 -0.175", "O 2.003 -0.148 0.478", "Si 3.466 0.485 0.803", "O 0.184 -2.308 -0.600", "Si 0.005 -3.919 -0.748", "O 0.491 0.425 -2.009", "Si 1.643 1.086 -2.962", "O -1.938 -0.009 -0.760", "O -2.190 0.459 -2.111", "O -2.467 0.578 3.143", "O -2.797 1.926 0.809", "O -0.128 1.717 0.775", "H -1.104 -1.876 1.921", "H 4.408 0.252 -0.325", "H 3.378 1.952 1.037", "H 4.045 -0.141 2.024", "H 1.327 -4.599 -0.707", "H -0.831 -4.458 0.359", "H -0.654 -4.258 -2.038", "H 2.504 0.031 -3.561", "H 1.012 1.857 -4.065", "H 2.512 2.006 -2.182", "H -1.432 -0.375 2.344", "H -1.270 0.580 -2.444", "H -2.722 1.186 2.409", "H -2.009 1.135 3.792", "H -3.375 2.579 0.386", "H -2.639 1.189 0.148", "H 0.351 1.942 1.587", "H -1.063 2.028 0.885"], "saddle 3": ["O 1.982 0.805 0.562", "Zr -0.014 -0.362 0.884", "O -1.999 -0.743 0.529", "Si -3.020 -1.931 0.109", "O -0.268 0.825 2.503", "Si -0.613 2.320 3.042", "O 0.474 -1.138 -1.128", "Si -0.010 -0.741 -2.648", "O 1.426 -1.724 1.646", "O 0.033 -2.210 1.772", "O -0.649 1.501 -0.359", "O 1.538 2.829 -1.216", "O 2.103 -2.794 -0.489", "H 2.746 0.248 0.346", "H -4.218 -1.376 -0.582", "H -2.385 -2.913 -0.815", "H -3.505 -2.688 1.299", "H -0.516 2.372 4.527", "H -1.994 2.730 2.661", "H 0.329 3.332 2.489", "H 0.653 0.502 -3.121", "H -1.479 -0.541 -2.702", "H 0.358 -1.846 -3.572", "H 1.754 3.752 -1.008", "H 1.990 1.552 -0.083", "H -0.015 2.132 -0.772", "H -1.531 1.648 -0.728", "H 1.331 -2.068 -0.943", "H 1.792 2.703 -2.145", "H 1.768 -3.703 -0.567", "H 1.940 -2.474 0.509"], "intermediate 3": ["O 1.351 -1.635 -0.396", "Zr 0.658 0.480 -0.730", "O 1.916 1.155 0.731", "Si 2.928 2.200 1.447", "O -1.069 -0.246 -1.690", "Si -1.763 -0.003 -3.146", "O -0.525 -0.046 1.217", "Si -0.009 0.085 2.808", "O 1.943 0.287 -2.296", "O 1.283 1.616 -2.295", "O -0.266 -3.312 0.851", "O -2.337 -1.634 0.198", "O -0.549 2.417 -0.396", "H 0.761 -2.304 0.069", "H 4.185 2.357 0.664", "H 2.311 3.549 1.588", "H 3.300 1.731 2.811", "H -2.105 1.432 -3.356", "H -0.867 -0.424 -4.258", "H -3.022 -0.791 -3.247", "H -1.090 -0.485 3.647", "H 1.238 -0.678 3.019", "H 0.185 1.511 3.140", "H -1.316 -0.628 1.021", "H -3.296 -1.509 0.253", "H -1.137 -2.905 0.643", "H -0.292 -4.197 0.457", "H 1.781 -2.095 -1.133", "H -2.024 -1.179 -0.631", "H -1.319 2.349 0.192", "H -0.851 2.902 -1.182"], "saddle 4": ["O -0.202 2.117 -0.963", "Zr 0.882 0.152 -1.214", "O 2.002 0.728 0.361", "Si 2.872 1.805 1.212", "O -0.961 -0.649 -1.702", "Si -2.297 -0.367 -2.602", "O -0.667 -0.514 1.595", "Si 0.336 -0.590 2.916", "O 2.140 -0.251 -2.741", "O 1.567 1.116 -2.848", "O -2.032 1.726 0.873", "O -1.088 -2.676 0.079", "O 1.430 -2.002 -0.618", "H -0.964 2.068 -0.306", "H 3.509 1.154 2.388", "H 3.954 2.395 0.376", "H 2.020 2.919 1.709", "H -2.860 0.982 -2.330", "H -1.994 -0.457 -4.055", "H -3.338 -1.380 -2.280", "H -0.371 -1.218 4.063", "H 1.555 -1.381 2.625", "H 0.683 0.804 3.260", "H -0.932 -1.363 1.158", "H -1.251 -2.078 -0.690", "H -2.897 1.492 0.503", "H -1.633 0.871 1.170", "H -0.527 2.576 -1.753", "H -1.743 -3.389 0.042", "H 0.661 -2.509 -0.264", "H 2.143 -2.082 0.036"], "the products' complex": ["O -1.365 1.996 -0.036", "Zr 0.324 0.667 -0.745", "O 0.648 0.160 1.280", "Si -0.014 0.456 2.741", "O -0.528 0.681 -2.589", "Si -1.711 0.205 -3.595", "O 2.554 -1.641 1.082", "Si 4.109 -1.331 1.566", "O 2.190 1.374 -1.128", "O 1.275 2.466 -0.717", "O -3.586 0.522 0.258", "O 1.393 -1.283 -1.324", "O -1.387 -0.975 -0.417", "H -1.248 2.793 0.501", "H -1.413 -0.047 2.823", "H 0.781 -0.223 3.800", "H -0.039 1.913 3.045", "H -3.058 0.419 -2.996", "H -1.655 0.975 -4.869", "H -1.592 -1.240 -3.935", "H 4.191 -1.239 3.046", "H 4.932 -2.463 1.086", "H 4.608 -0.060 0.982", "H 1.848 -0.953 1.278", "H 1.945 -1.609 -0.568", "H -4.307 0.641 -0.381", "H -4.015 0.412 1.122", "H -2.256 1.606 0.155", "H 0.810 -2.018 -1.573", "H -2.262 -0.592 -0.170", "H -1.173 -1.612 0.282"], "intermediate 4": ["O 1.033 -0.698 1.723", "Zr -0.045 0.555 0.052", "O -1.715 -0.496 0.531", "Si -2.920 -1.052 1.467", "O -0.089 1.842 1.596", "Si -0.769 2.561 2.885", "O 0.417 -1.490 -0.924", "Si -0.578 -2.833 -1.043", "O -0.886 0.957 -2.021", "O -0.993 2.048 -1.045", "O 1.898 1.002 -0.663", "O 2.907 -1.271 -1.570", "O 1.348 1.623 -3.226", "H 1.655 -1.386 1.435", "H -2.395 -1.637 2.732", "H -3.866 0.040 1.827", "H -3.692 -2.111 0.762", "H 0.277 3.039 3.829", "H -1.656 1.617 3.618", "H -1.588 3.736 2.478", "H -0.887 -3.367 0.301", "H 0.178 -3.846 -1.818", "H -1.819 -2.472 -1.757", "H 2.733 -0.334 -1.270", "H 1.493 -0.188 2.409", "H 3.084 -1.213 -2.522", "H 2.452 1.613 -0.156", "H 1.737 1.500 -2.319", "H 1.373 -1.554 -1.258", "H -0.127 1.247 -2.625", "H 1.440 2.567 -3.426"], "saddle 5": ["O 0.679 -2.195 -1.521", "Zr -0.025 -0.801 -0.205", "O -0.404 -1.924 1.404", "Si -1.000 -2.317 2.868", "O -1.931 -0.560 -0.788", "Si -3.255 0.009 -1.547", "O -0.115 1.061 0.964", "Si -1.407 1.826 1.645", "O 3.038 -1.180 -0.779", "O 2.140 -0.624 0.212", "O 2.996 1.059 -2.337", "O 0.393 0.717 -1.915", "O 2.203 1.734 0.993", "H 0.472 -2.226 -2.466", "H -0.557 -1.342 3.901", "H -0.527 -3.669 3.273", "H -2.487 -2.331 2.851", "H -3.760 -0.984 -2.533", "H -2.955 1.272 -2.274", "H -4.341 0.285 -0.568", "H -2.247 0.853 2.388", "H -0.917 2.866 2.584", "H -2.247 2.472 0.605", "H 2.561 1.818 1.893", "H 2.442 0.780 0.644", "H 1.349 0.915 -2.132", "H 3.279 0.896 -3.249", "H -0.056 1.574 -1.842", "H 3.197 0.224 -1.847", "H 2.405 -1.761 -1.279", "H 1.079 1.552 1.056"], "saddle 6": ["O 0.913 -0.570 1.174", "Zr -0.208 0.988 -0.082", "O -1.932 0.010 0.234", "Si -3.072 -0.808 1.058", "O -0.110 1.929 1.697", "Si -0.733 2.334 3.143", "O 0.175 -0.700 -1.534", "Si -0.727 -2.060 -1.823", "O -1.041 1.971 -1.998", "O -1.021 2.783 -0.777", "O 1.765 1.548 -0.853", "O 2.509 -0.381 -2.065", "O 2.867 -2.007 0.073", "H 1.630 -1.147 0.779", "H -4.075 0.124 1.639", "H -3.788 -1.756 0.163", "H -2.467 -1.590 2.170", "H -1.258 3.726 3.132", "H 0.306 2.246 4.206", "H -1.851 1.423 3.515", "H -0.961 -2.821 -0.573", "H 0.034 -2.911 -2.772", "H -2.029 -1.695 -2.426", "H 2.275 0.673 -1.487", "H 1.240 -0.262 2.033", "H 2.740 -0.238 -2.995", "H 2.408 1.949 -0.249", "H 2.903 -1.545 -0.800", "H 1.243 -0.651 -1.898", "H -0.333 2.353 -2.553", "H 2.600 -2.917 -0.131"]}, "run_times": ["search by a learned potential (OrbMol-v2) plus a model of solvation (31 atoms): 649 s on 32 vCPUs (AMD EPYC).", "convergence of saddles, with the descents to their ends, by B3LYP-D4 in C-PCM water, in PySCF, 9 runs (31 atoms): 627 to 2,431 s each on 16 vCPUs (AMD EPYC, Intel Xeon).", "relaxation of the lowest candidates by B3LYP-D4 in C-PCM water, in PySCF, 10 runs (31 atoms): 58 to 1,116 s each on 16 vCPUs (AMD EPYC, Intel Xeon).", "search by a learned potential (OrbMol-v2) plus a model of solvation, 6 runs (13 to 31 atoms): 115 to 2,772 s each on 16 vCPUs (AMD EPYC, Intel Xeon).", "vibrations by B3LYP-D4 in C-PCM water, in PySCF, 14 runs (31 atoms): 837 to 1,365 s each on 32 vCPUs (AMD EPYC, Intel Xeon).", "def2-TZVPD single points in PySCF, in four functionals in SMD water, and in ωB97M-V also in C-PCM and a vacuum, 17 runs (31 atoms): 823 to 1,847 s each on 8 vCPUs (AMD EPYC, Intel Xeon).", "relaxation of the lowest candidates by B3LYP-D4 in C-PCM water, in PySCF, 2 runs (16 to 18 atoms): 261 to 487 s each on 8 vCPUs (AMD EPYC).", "vibrations by B3LYP-D4 in C-PCM water, in PySCF, 2 runs (16 to 18 atoms): 253 to 280 s each on 16 vCPUs (AMD EPYC).", "relaxation of the lowest candidates by B3LYP-D4 in C-PCM water, in PySCF, 3 runs (4 to 13 atoms): 17 to 130 s each on 4 vCPUs (AMD EPYC).", "vibrations by B3LYP-D4 in C-PCM water, in PySCF, 3 runs (4 to 13 atoms): 13 to 184 s each on 4 vCPUs (AMD EPYC, Intel Xeon).", "search by a learned potential (OrbMol-v2) plus a model of solvation, 2 runs (4 to 6 atoms): 18 to 60 s each on 4 vCPUs (AMD EPYC).", "def2-TZVPD single points in PySCF, in four functionals in SMD water, and in ωB97M-V also in C-PCM and a vacuum, 5 runs (4 to 18 atoms): 22 to 545 s each on 4 vCPUs (AMD EPYC, Intel Xeon)."]}